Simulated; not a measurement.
{"formula": "WNi4Ir", "space_group": "F-43m", "property": "electric field gradients and quadrupole couplings", "method": {"name": "r²SCAN", "program": "our DFT code", "known_error": "In our tests on 74 crystals, none a known magnet or with a U, 83 quadrupole couplings lay typically 10% from the measured ones, but small ones can be far off, and in four salts with nearly degenerate d orbitals Fe's Mössbauer splittings were mostly 1.6 to 3 times too large."}, "notes": ["The gradients are for atoms at rest. Vzz is the tensor's principal value of largest size. A coupling is the size of eQVzz/h, for the isotope's tabulated quadrupole moment Q (Stone, IAEA, INDC(NDS)-0833, 2021).", "Spin–orbit coupling is left out, which can move the gradients at and beside W and Ir. In our tests it moved some heavy elements' by next to nothing, and Bi's in Bi₂Se₃ by over half.", "The gradient at Ni is less sure than the known error says. In our repeats of gradients over 0.3 × 10²¹ V/m² that passed our other checks, our DFT code's and VASP's sizes differed by over a quarter at 17 of 48 sites of Ni and 12 of 44 of Ir, against 4% of all others.", "The gradients are those of the magnetic state, whose order, uneven filling of the orbitals or slight distortion can give a site a gradient or an asymmetry that the structure's symmetry forbids. Where it makes a site's atoms differ, the largest is given. An NQR line leaves out the hyperfine field of that order, which would split it."], "caution": "The crystal's structure or ground state is in some doubt; see the notes after the results.", "values": {"sites": {"W": {"Vzz_1e21_V_per_m2": 0.0}, "Ni": {"Vzz_1e21_V_per_m2": -0.81, "asymmetry": 0.0, "Vzz_axis": "along ⟨111⟩", "isotope": "61Ni", "quadrupole_coupling_size_MHz": 3.19, "highest_NQR_line_MHz": 1.6}, "Ir": {"Vzz_1e21_V_per_m2": 0.0}}}, "structure": {"cell": {"a": 6.542}, "sites": [["W", "4a", 0, 0, 0], ["Ni", "16e", 0.6247, 0.6247, 0.6247], ["Ir", "4c", 0.25, 0.25, 0.25]], "relaxed_in": "r²SCAN", "starting_structure": "a calculated one from the Alexandria database"}, "ground_state": {"method": "r²SCAN", "program": "our DFT code", "energy_above_hull_meV_per_atom": 62, "magnetic_order": "ferromagnetic"}, "notes_on_the_results": {"notes": ["Among the atoms of Ni, Vzz lies along 4 different directions.", "By Löwdin's projections, Ni's d orbitals hold 8.80 electrons, and dxy + dx²−y² − (dxz + dyz)/2 − dz² is +0.02, with z along the axis of Vzz. These counts move charge from anions to cations, so they compare only between sites with like neighbours, and to about 0.03 electron. A positive imbalance makes Vzz more positive, but uneven p orbitals, which aren't counted, often outweigh it.", "The remaining notes are on the crystal's structure and ground state.", "DFT often gives a metal weak moments that the real one lacks, so this one's may not be real."]}, "run_times": {"this_property": ["Our DFT code, r²SCAN single point with electric field gradients (6 atoms, 18×18×18 k-mesh, spin-polarised): 34 s on 16 vCPUs (AMD EPYC).", "Our DFT code, r²SCAN single point with electric field gradients (6 atoms, 14×14×14 k-mesh, spin-polarised): 68 s on 4 vCPUs (AMD EPYC).", "Our DFT code, r²SCAN single point (6 atoms, 12×12×12 k-mesh, spin-polarised): 62 s on 4 vCPUs (AMD EPYC).", "Together these used 18 vCPU-minutes."]}}